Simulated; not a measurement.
{"material": "amorphous SiO₂/largely crystalline HfO₂ with an oxide layer of 50% Be and 50% In", "family": "dipole layers between amorphous silica and largely crystalline hafnia", "design": {"dopant": "Be", "codopant": "In", "share": 50}, "added_cations_1e14_per_cm2": {"Be": 3.63, "In": 3.63}, "method": "Learned potentials made this structure. NEP89 quenched the two films, and PET-MAD relaxed them, and then, with every mass set to 25 u, melted the middle of the stack at 5000 K, held it at 3200 K for 4.5 ps, cooled it to 1400 K in 9 ps and then to 100 K, and relaxed it. r²SCAN at 500 eV (PAW, Γ point, dipole correction) then relaxed it for up to 12 steps, towards 0.12 eV/Å. Atoms tagged 0 stayed where the potentials put them, and those tagged 2 moved as one body. The undoped stacks' and crystalline oxides' values were calculated beforehand in the DFT code, with the same PAW files. A threshold shift is the vacuum step of a blank, which is the same stack with a layer of HfO₂, less this stack's.", "check_against_measurements": "This method missed its check: for six elements, differences between mean shifts were 0.32 V off, where 0.25 was allowed and predicting no change gives 0.44. That supports a large change's direction, and not its size. The other quantities are unchecked. No measured shift was compared for Be. No measured shift was compared for In.", "limits": "There is no silicon channel, gate metal or fixed charge, and the layer was put at the interface by hand. The potentials have no explicit long-range electrostatics. PET-MAD's energies favour large dipoles more than r²SCAN's do, so it probably exaggerates differences between layers. The slab's free faces can set its gap. The melt's height is fixed by an assumed volume for each oxide, which the added thickness mostly repeats.", "note": "This is one small glass. Its step scatters from glass to glass by 0.6 to 1.2 V, depending on the layer, so only the mean of many is a prediction. A state's shares are as the DFT code divides it among the atoms, and another division would give other shares.", "zero_of_the_shifts": "The blank only adds HfO₂ to HfO₂, which should shift nothing, yet its vacuum step lies 0.26 ± 0.05 V from that of the stack with no layer, for an unknown cause. So the zero of these shifts is unsure by about that much, and those from the blank were mostly more negative than the measured ones. This layer's mean shift is negative from the blank and positive from the stack with no layer, so the calculation doesn't show which way it moves a threshold.", "threshold_shift_of_all_cells_V": {"mean": -0.078, "standard_error": 0.077, "cells": 125, "mean_from_the_stack_with_no_layer": 0.182}, "r2SCAN": {"vacuum_step_hafnia_less_silica_eV": -1.258, "slab_gap_eV": 3.921, "highest_filled_state_shares": {"Si": 0.0, "O": 0.95, "Hf": 0.04, "In": 0.0, "Be": 0.0}, "lowest_empty_state_shares": {"Si": 0.05, "O": 0.55, "Hf": 0.06, "In": 0.32, "Be": 0.03}, "threshold_shift_V": -0.595, "largest_force_left_eV_per_angstrom": 0.054, "dopants": {"Be": {"effective_coordination_number": 3.05, "oxygen_bond_angstrom": 1.573, "share_of_its_oxygens_on_Si": 0.5, "share_of_its_oxygens_on_Hf": 0.58}, "In": {"effective_coordination_number": 4.61, "oxygen_bond_angstrom": 2.104, "share_of_its_oxygens_on_Si": 0.32, "share_of_its_oxygens_on_Hf": 0.74}}, "Si_O_Si_bridges": 41, "oxygens_on_one_Si": 14, "O_O_bonds": 0}, "structure_from_the_learned_potentials": {"cell_angstrom": [10.5, 10.5, 28.0], "elements": "Si Si Si O O O O O Si O O O O O O O O O Si O Si O O O Si O O O O O Si O Si O O Si Si O Si Si Si O O O Si O O O Si O O Si O Si Si O O O O O O O O Si O O O Si Si O Si Si Hf O O Hf Hf O Hf O O O O O O Hf O Hf O Hf Hf O O Hf Hf O O O O Hf O O Hf O O O O Hf Hf Hf O Hf O O O O O Hf O O O O O Hf O Hf Hf O Hf O O O Hf O Hf O O O O O Hf O O O O O O In O O O Be In O O Be Be Be In O O In", "tags": "101000110010010110110100101010110101100011110110011011010001100101011000122122212221121222221212122211121121112211112121112121221111222221211121111111111111111111", "positions_angstrom": [[4.555, 8.121, 11.242], [5.356, 6.507, 5.726], [5.506, 1.664, 9.085], [4.18, 5.397, 5.565], [1.628, 4.806, 5.494], [1.114, 8.47, 7.66], [4.791, 2.632, 10.157], [5.214, 7.038, 12.267], [8.049, 5.33, 5.938], [6.78, 2.412, 8.391], [7.519, 0.921, 14.531], [6.089, 2.103, 5.874], [2.906, 4.525, 7.789], [3.084, 3.729, 11.943], [0.042, 10.028, 5.862], [8.181, 3.027, 13.008], [7.68, 6.248, 11.892], [6.75, 5.894, 5.133], [2.935, 5.6, 8.992], [4.862, 9.609, 11.77], [1.043, 8.726, 6.068], [5.256, 7.96, 9.766], [2.514, 9.02, 5.509], [9.442, 9.755, 8.194], [0.796, 1.672, 9.326], [4.476, 9.098, 7.412], [2.955, 7.9, 11.259], [7.927, 3.803, 6.446], [1.57, 9.941, 12.331], [8.487, 1.21, 6.643], [0.432, 4.571, 10.116], [2.136, 1.065, 10.114], [0.017, 8.71, 8.818], [0.387, 4.251, 11.733], [3.513, 2.834, 5.852], [1.232, 0.833, 11.513], [7.025, 2.036, 13.454], [0.571, 7.324, 5.408], [4.574, 1.642, 6.226], [4.758, 7.742, 8.246], [4.363, 3.924, 11.022], [10.351, 1.144, 10.6], [6.086, 0.344, 9.816], [6.397, 1.182, 12.236], [0.358, 5.767, 5.847], [0.938, 3.268, 9.354], [0.798, 8.996, 10.179], [5.62, 6.753, 7.309], [9.351, 6.058, 8.372], [1.526, 5.715, 9.806], [9.419, 4.968, 9.615], [4.083, 9.208, 5.832], [4.106, 5.164, 10.002], [1.072, 2.74, 16.308], [9.804, 0.37, 7.066], [9.58, 7.438, 9.136], [4.896, 7.964, 5.107], [0.142, 5.61, 7.467], [4.504, 1.344, 7.83], [7.417, 9.2, 11.559], [5.664, 4.415, 11.887], [0.369, 1.413, 7.77], [4.37, 0.25, 5.408], [6.212, 5.791, 12.494], [9.456, 5.36, 5.111], [10.247, 9.936, 14.428], [3.315, 7.041, 8.413], [1.475, 8.469, 11.558], [6.288, 10.321, 11.356], [8.207, 6.273, 7.258], [3.06, 4.377, 6.166], [7.349, 2.369, 6.855], [6.286, 4.504, 15.868], [9.938, 5.25, 22.837], [6.441, 8.057, 22.892], [8.198, 10.313, 18.704], [1.192, 9.208, 22.461], [9.94, 10.5, 22.838], [8.189, 3.957, 22.466], [8.036, 3.975, 16.728], [1.19, 7.738, 21.071], [1.188, 5.214, 20.879], [2.939, 5.25, 22.832], [4.591, 8.611, 16.968], [8.293, 1.43, 17.391], [2.94, 1.374, 21.362], [6.414, 9.313, 18.858], [8.192, 9.207, 22.465], [6.437, 2.807, 22.893], [6.439, 1.371, 21.368], [1.189, 3.958, 22.46], [8.187, 2.486, 21.079], [6.22, 3.91, 18.835], [2.941, 6.624, 21.362], [8.128, 3.062, 18.615], [4.698, 10.463, 20.88], [6.256, 6.681, 19.207], [2.941, 8.06, 22.888], [4.695, 5.214, 20.881], [4.69, 3.958, 22.463], [5.036, 3.126, 16.69], [0.742, 10.486, 16.845], [1.117, 0.551, 18.765], [8.19, 7.737, 21.076], [9.302, 5.641, 14.504], [10.411, 1.95, 15.483], [8.189, 5.211, 20.882], [0.902, 8.298, 17.527], [9.622, 5.478, 16.692], [4.79, 2.407, 18.582], [4.692, 7.738, 21.074], [9.938, 1.372, 21.365], [2.404, 9.263, 18.575], [0.579, 7.465, 12.418], [3.648, 10.31, 14.869], [6.536, 5.598, 14.1], [8.189, 10.462, 20.883], [8.946, 0.426, 15.709], [6.439, 5.248, 22.84], [9.765, 1.355, 19.337], [2.906, 6.284, 19.215], [6.61, 1.452, 19.297], [1.188, 10.463, 20.878], [1.569, 0.152, 14.957], [9.943, 8.059, 22.889], [4.397, 9.785, 18.684], [4.694, 9.208, 22.463], [1.188, 2.487, 21.071], [1.418, 4.657, 18.791], [10.22, 7.39, 16.143], [7.668, 6.422, 16.27], [9.77, 4.263, 18.595], [6.441, 6.621, 21.366], [4.69, 2.488, 21.073], [9.939, 6.623, 21.364], [6.44, 10.498, 22.841], [2.941, 0.0, 22.831], [1.224, 2.487, 17.922], [2.938, 2.81, 22.886], [0.886, 4.374, 16.366], [4.735, 5.5, 18.731], [10.105, 9.313, 18.742], [9.94, 2.809, 22.89], [0.482, 6.372, 18.201], [5.132, 5.813, 16.796], [3.348, 3.853, 18.746], [2.075, 8.696, 15.747], [6.553, 7.812, 17.33], [2.381, 2.059, 15.559], [1.386, 1.876, 12.731], [4.713, 0.731, 17.405], [7.722, 7.964, 12.36], [4.539, 1.574, 15.397], [3.108, 1.145, 19.299], [5.849, 2.839, 14.316], [3.602, 9.039, 15.84], [7.835, 6.552, 14.668], [1.694, 3.315, 12.262], [10.12, 7.863, 14.162], [8.054, 7.877, 13.856], [8.13, 9.423, 16.818], [9.084, 4.758, 12.663]]}, "structure_after_r2SCAN": {"cell_angstrom": [10.5, 10.5, 28.0], "elements": "Si Si Si O O O O O Si O O O O O O O O O Si O Si O O O Si O O O O O Si O Si O O Si Si O Si Si Si O O O Si O O O Si O O Si O Si Si O O O O O O O O Si O O O Si Si O Si Si Hf O O Hf Hf O Hf O O O O O O Hf O Hf O Hf Hf O O Hf Hf O O O O Hf O O Hf O O O O Hf Hf Hf O Hf O O O O O Hf O O O O O Hf O Hf Hf O Hf O O O Hf O Hf O O O O O Hf O O O O O O In O O O Be In O O Be Be Be In O O In", "tags": "101000110010010110110100101010110101100011110110011011010001100101011000122122212221121222221212122211121121112211112121112121221111222221211121111111111111111111", "positions_angstrom": [[4.588, 8.176, 11.21], [5.356, 6.507, 5.726], [5.486, 1.711, 9.079], [4.18, 5.397, 5.565], [1.628, 4.806, 5.494], [1.114, 8.47, 7.66], [4.801, 2.71, 10.134], [5.246, 7.136, 12.264], [8.049, 5.33, 5.938], [6.78, 2.412, 8.391], [7.819, 1.181, 14.217], [6.089, 2.103, 5.874], [2.906, 4.525, 7.789], [3.152, 3.734, 11.99], [0.042, 10.028, 5.862], [8.166, 3.228, 12.522], [7.704, 6.416, 11.788], [6.75, 5.894, 5.133], [2.932, 5.605, 8.988], [4.829, 9.674, 11.742], [1.043, 8.726, 6.068], [5.291, 7.981, 9.745], [2.514, 9.02, 5.509], [9.442, 9.755, 8.194], [0.823, 1.698, 9.301], [4.476, 9.098, 7.412], [3.001, 7.88, 11.18], [7.927, 3.803, 6.446], [1.715, 9.95, 12.241], [8.487, 1.21, 6.643], [0.448, 4.579, 10.122], [2.196, 1.107, 10.04], [0.017, 8.71, 8.818], [0.461, 4.259, 11.736], [3.513, 2.834, 5.852], [1.323, 0.825, 11.436], [7.125, 2.261, 13.245], [0.571, 7.324, 5.408], [4.574, 1.642, 6.226], [4.758, 7.742, 8.246], [4.399, 3.985, 11.034], [10.418, 1.142, 10.588], [6.027, 0.39, 9.802], [6.289, 1.316, 12.212], [0.358, 5.767, 5.847], [0.934, 3.29, 9.328], [0.835, 9.036, 10.14], [5.62, 6.753, 7.309], [9.351, 6.058, 8.372], [1.522, 5.732, 9.79], [9.431, 4.984, 9.633], [4.083, 9.208, 5.832], [4.095, 5.202, 10.01], [1.151, 3.205, 16.022], [9.804, 0.37, 7.066], [9.59, 7.438, 9.14], [4.896, 7.964, 5.107], [0.142, 5.61, 7.467], [4.504, 1.344, 7.83], [7.399, 9.347, 11.486], [5.691, 4.535, 11.866], [0.369, 1.413, 7.77], [4.37, 0.25, 5.408], [6.276, 5.911, 12.44], [9.456, 5.36, 5.111], [10.374, 10.276, 14.167], [3.315, 7.041, 8.413], [1.545, 8.475, 11.484], [6.238, 10.435, 11.35], [8.207, 6.273, 7.258], [3.06, 4.377, 6.166], [7.349, 2.369, 6.855], [6.333, 4.885, 15.885], [10.029, 5.833, 22.54], [6.533, 8.64, 22.595], [8.362, 10.718, 18.456], [1.283, 9.791, 22.164], [10.031, 11.083, 22.541], [8.28, 4.54, 22.169], [8.236, 4.315, 16.437], [1.281, 8.321, 20.774], [1.28, 5.797, 20.582], [3.03, 5.833, 22.535], [4.722, 9.128, 16.747], [8.349, 1.78, 17.132], [3.031, 1.958, 21.065], [6.529, 9.866, 18.614], [8.283, 9.79, 22.168], [6.528, 3.39, 22.596], [6.53, 1.954, 21.07], [1.28, 4.541, 22.163], [8.279, 3.07, 20.782], [6.306, 4.499, 18.18], [3.032, 7.207, 21.065], [8.257, 3.452, 18.284], [4.789, 11.046, 20.583], [6.323, 7.227, 18.929], [3.032, 8.643, 22.591], [4.786, 5.798, 20.584], [4.781, 4.541, 22.166], [4.778, 3.693, 16.359], [0.796, 10.931, 16.535], [1.228, 1.024, 18.455], [8.282, 8.32, 20.779], [9.383, 5.946, 14.369], [10.415, 2.486, 15.249], [8.28, 5.794, 20.585], [1.061, 8.703, 17.309], [9.714, 5.895, 16.503], [4.823, 2.976, 18.261], [4.784, 8.322, 20.777], [10.029, 1.955, 21.068], [2.528, 9.822, 18.283], [0.61, 7.514, 12.34], [3.76, 10.712, 14.617], [6.672, 5.782, 14.028], [8.28, 11.045, 20.586], [9.161, 0.806, 15.498], [6.53, 5.831, 22.542], [9.855, 1.857, 19.033], [2.963, 6.932, 18.888], [6.642, 2.108, 19.019], [1.279, 11.046, 20.581], [1.705, 0.514, 14.63], [10.034, 8.643, 22.591], [4.527, 10.336, 18.422], [4.785, 9.791, 22.166], [1.279, 3.07, 20.774], [1.47, 5.124, 18.545], [10.375, 7.785, 15.932], [7.773, 6.78, 16.159], [9.892, 4.664, 18.376], [6.532, 7.205, 21.069], [4.782, 3.072, 20.776], [10.03, 7.206, 21.067], [6.532, 11.081, 22.544], [3.032, 0.584, 22.534], [1.356, 2.93, 17.626], [3.029, 3.393, 22.589], [1.022, 4.848, 16.153], [4.757, 6.122, 18.416], [10.26, 9.776, 18.505], [10.031, 3.393, 22.593], [0.492, 6.84, 18.048], [5.179, 6.392, 16.5], [3.422, 4.441, 18.578], [2.208, 9.091, 15.541], [6.676, 8.316, 17.051], [2.404, 2.475, 15.224], [1.494, 1.847, 12.686], [4.845, 1.274, 17.13], [7.719, 8.096, 12.245], [4.554, 2.023, 15.126], [3.215, 1.695, 19.006], [6.098, 3.082, 14.252], [3.715, 9.469, 15.611], [7.916, 6.786, 14.546], [1.748, 3.346, 12.278], [10.126, 8.222, 13.974], [8.075, 8.107, 13.73], [8.298, 9.775, 16.6], [9.151, 4.945, 12.615]]}, "run_times": ["melt and quench of 2 cells with the learned potential PET-MAD, 64 runs (162 atoms): 2,107 to 5,176 s each on 4 vCPUs (AMD EPYC, Intel Xeon).", "r²SCAN relaxation, 128 runs (162 atoms): 114 to 849 s each on 16 vCPUs (AMD EPYC, Intel Xeon).", "HSE06 single point, 4 runs (162 atoms): 663 to 802 s each on 16 vCPUs (Intel Xeon)."]}